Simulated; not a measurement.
{"formula": "Sr2PdAuSb2", "space_group": "P-6m2", "property": "Bader charges", "method": {"name": "r²SCAN+rVV10, with Bader's analysis of the density", "program": "our DFT code", "known_error": "In our tests on over 100 crystals, our DFT code's and VASP's mean charges of an element differed by 0.01 e in the median, and by about 0.3 e at most, in perchlorates, where our DFT code's match a calculation with all the electrons."}, "notes": ["Sites are numbered by element in the order of the structure's list, and are given only where an element's atoms differ by 0.05 e or more.", "A Bader charge is not an oxidation state: in a salt it's usually smaller, and in an alloy it also counts how the atoms share the space.", "Our own script averages the atoms' charges, and gives any maximum of the density on a bond between two like atoms of a non-metal or metalloid to those atoms.", "Electrons between the atoms, as in an electride, count as an atom's unless the density has a maximum there.", "The values leave out spin–orbit coupling."], "structure": {"cell": {"a": 4.593, "c": 8.999}, "sites": [["Sr", "2g", 0, 0, 0.2426], ["Pd", "1c", "1/3", "2/3", 0], ["Au", "1f", "2/3", "1/3", 0.5], ["Sb", "1d", "1/3", "2/3", 0.5], ["Sb", "1e", "2/3", "1/3", 0]], "relaxed_in": "r²SCAN+rVV10", "starting_structure": "a calculated one from the Open Quantum Materials Database"}, "values": {"mean_charges_e": {"Sr": 1.45, "Pd": -0.8, "Au": -0.91, "Sb": -0.59}, "charges_of_unlike_sites_e": {"Sb1": -0.45, "Sb2": -0.74}, "mean_basin_volumes_Å3": {"Sr": 19.8, "Pd": 27.0, "Au": 30.0, "Sb": 33.9}}, "ground_state": {"method": "r²SCAN+rVV10", "program": "our DFT code", "energy_above_hull_meV_per_atom": 0, "magnetic_order": "none"}, "run_times": {"this_property": ["Our DFT code, r²SCAN+rVV10 single point with Bader charges (6 atoms, 726 k-points): 26 s on 4 vCPUs (AMD EPYC)."]}}